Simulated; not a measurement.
{"material": "amorphous Ga₀.₈Si₀.₂O₁.₆ on GaN", "family": "amorphous insulators on GaN and silicon carbide", "design": {"channel": "GaN", "host": "Ga", "guest": "Si", "share": 0.2, "nitrogen": 0}, "what": "one periodic stack of amorphous Ga₀.₈Si₀.₂O₁.₆ and GaN(0001), with two interfaces", "formula": "Ga160H18N120O89Si10", "method": "Quenched from the melt with the learned potential PET-MAD, and partly relaxed in r²SCAN with the channel's inner planes held. The barriers use this stack's line-up, HSE06 edges for the channel, and dielectric-dependent PBE0 edges for the vibrating glass. The channel is two mirrored halves, whose backs are capped with hydrogen and face each other across a gap.", "check_against_measurements": {"summary": "Barriers for holes were compared with 18 photoemission values from three groups, mostly of simple oxides on GaN. A change of insulator within one group's values was 0.63 eV off, against 1.03 eV for predicting no change, but among the metal oxides alone it was hardly better than predicting no change. Barriers for electrons failed the same check (1.6 eV off, no better than no change), and oxynitrides, the interface's own dipole and the other properties are unchecked.", "properties": {"barrier for holes": {"bar": "missed, with an error in a change of 0.63 eV, where 0.5 was allowed and predicting no change gives 1.03", "least_change_taken_as_resolved": "0.65 eV"}}, "failed": {"barrier for electrons": "an error in a change of 1.63 eV, against a bar of 0.50 and 1.60 for predicting no change"}}, "known_limit": "Against 12 measured cases on GaN and SiC, ten of this method's conduction edges were within about 0.8 eV, as often high as low. MgO's was about 3 eV too low, and that of an oxide of Al and Ti 1.5 eV too high. So a change in the barrier for electrons between insulators was no better than predicting none.", "caveats": ["By our own rule, a cell is partly crystallised if its cations' strongest Bragg peak is over half a perfect crystal's. Glassy ones have 0.15 to 0.4 of it, and some lie between.", "The hybrid's gaps of these glasses can miss those of real films by about 2 eV either way. Silica's is 9.9 eV against a measured 8.9 (Afanas'ev and Stesmans, 2000), and MgO's barriers on GaN are 2.3 eV for holes and 0.1 for electrons, against a measured 1.2 and 2.8 (Supardan and colleagues, 2019)."], "against_photoemission": "This very pair wasn't compared. In the check's Ga₂O₃ on GaN, the insulator's conduction edge over the channel's valence edge is 0.38 eV below one group's measured value, and the barrier for holes is within 0.1 eV of one group's measured value. This design may miss by another amount.", "quench_ps": 14.1, "partly_crystallised": false, "strongest_bragg_peak_of_the_cations": 0.264, "barriers_ev": {"electrons": 0.847, "holes": 1.638}, "r2scan_gap_at_one_k_point_ev": 1.99, "largest_force_left_ev_angstrom": 0.105, "structure_from_learned_potential": {"lattice_angstrom": [[9.567, 5.524, 0.0], [-9.567, 5.524, 0.0], [0.0, 0.0, 47.683]], "sites_fractional": [["Ga", 0.9991, 0.4948, 0.5891], ["Ga", 0.1718, 0.8313, 0.5885], ["Ga", 0.0057, 0.9955, 0.5908], ["Ga", 0.1626, 0.3255, 0.5884], ["Ga", 0.3342, 0.6632, 0.587], ["Ga", 0.3341, 0.1674, 0.5888], ["Ga", 0.4996, 0.4974, 0.587], ["Ga", 0.6678, 0.8285, 0.5878], ["Ga", 0.5041, 0.0005, 0.5866], ["Ga", 0.6634, 0.3293, 0.5876], ["Ga", 0.8382, 0.6608, 0.5894], ["Ga", 0.8338, 0.165, 0.5879], ["N", 0.1666, 0.6621, 0.5753], ["N", 0.3351, 0.0005, 0.5752], ["N", 0.1659, 0.1624, 0.5749], ["N", 0.329, 0.4944, 0.5748], ["N", 0.5005, 0.8306, 0.574], ["N", 0.4991, 0.332, 0.5741], ["N", 0.672, 0.6622, 0.5748], ["N", 0.8373, 0.9974, 0.5767], ["N", 0.6689, 0.1654, 0.5741], ["N", 0.8331, 0.4937, 0.575], ["N", 0.0029, 0.8291, 0.5755], ["N", 1.0, 0.33, 0.5741], ["Ga", 0.1662, 0.6658, 0.5342], ["Ga", 0.3331, 0.0003, 0.5341], ["Ga", 0.1663, 0.1659, 0.5343], ["Ga", 0.3321, 0.4988, 0.5339], ["Ga", 0.5002, 0.833, 0.5336], ["Ga", 0.4997, 0.3329, 0.5337], ["Ga", 0.668, 0.6659, 0.5341], ["Ga", 0.8347, 0.9999, 0.5348], ["Ga", 0.6674, 0.1669, 0.5336], ["Ga", 0.8334, 0.4994, 0.5343], ["Ga", 0.0001, 0.8329, 0.5346], ["Ga", 0.0002, 0.3332, 0.5339], ["N", 0.0, 0.5, 0.5205], ["N", 0.1667, 0.8333, 0.5205], ["N", 0.0, 0.0, 0.5205], ["N", 0.1667, 0.3333, 0.5205], ["N", 0.3333, 0.6667, 0.5205], ["N", 0.3333, 0.1667, 0.5205], ["N", 0.5, 0.5, 0.5205], ["N", 0.6667, 0.8333, 0.5205], ["N", 0.5, 0.0, 0.5205], ["N", 0.6667, 0.3333, 0.5205], ["N", 0.8333, 0.6667, 0.5205], ["N", 0.8333, 0.1667, 0.5205], ["Ga", 0.0, 0.5, 0.4795], ["Ga", 0.1667, 0.8333, 0.4795], ["Ga", 0.0, 0.0, 0.4795], ["Ga", 0.1667, 0.3333, 0.4795], ["Ga", 0.3333, 0.6667, 0.4795], ["Ga", 0.3333, 0.1667, 0.4795], ["Ga", 0.5, 0.5, 0.4795], ["Ga", 0.6667, 0.8333, 0.4795], ["Ga", 0.5, 0.0, 0.4795], ["Ga", 0.6667, 0.3333, 0.4795], ["Ga", 0.8333, 0.6667, 0.4795], ["Ga", 0.8333, 0.1667, 0.4795], ["N", 0.1667, 0.6667, 0.4661], ["N", 0.3333, 1.0, 0.4661], ["N", 0.1667, 0.1667, 0.4661], ["N", 0.3333, 0.5, 0.4661], ["N", 0.5, 0.8333, 0.4661], ["N", 0.5, 0.3333, 0.4661], ["N", 0.6667, 0.6667, 0.4661], ["N", 0.8333, 1.0, 0.4661], ["N", 0.6667, 0.1667, 0.4661], ["N", 0.8333, 0.5, 0.4661], ["N", 0.0, 0.8333, 0.4661], ["N", 1.0, 0.3333, 0.4661], ["Ga", 0.1667, 0.6667, 0.425], ["Ga", 0.3333, 1.0, 0.425], ["Ga", 0.1667, 0.1667, 0.425], ["Ga", 0.3333, 0.5, 0.425], ["Ga", 0.5, 0.8333, 0.425], ["Ga", 0.5, 0.3333, 0.425], ["Ga", 0.6667, 0.6667, 0.425], ["Ga", 0.8333, 1.0, 0.425], ["Ga", 0.6667, 0.1667, 0.425], ["Ga", 0.8333, 0.5, 0.425], ["Ga", 0.0, 0.8333, 0.425], ["Ga", 1.0, 0.3333, 0.425], ["N", 0.0, 0.5, 0.4116], ["N", 0.1667, 0.8333, 0.4116], ["N", 0.0, 0.0, 0.4116], ["N", 0.1667, 0.3333, 0.4116], ["N", 0.3333, 0.6667, 0.4116], ["N", 0.3333, 0.1667, 0.4116], ["N", 0.5, 0.5, 0.4116], ["N", 0.6667, 0.8333, 0.4116], ["N", 0.5, 0.0, 0.4116], ["N", 0.6667, 0.3333, 0.4116], ["N", 0.8333, 0.6667, 0.4116], ["N", 0.8333, 0.1667, 0.4116], ["Ga", 0.0, 0.5, 0.3705], ["Ga", 0.1667, 0.8333, 0.3705], ["Ga", 0.0, 0.0, 0.3705], ["Ga", 0.1667, 0.3333, 0.3705], ["Ga", 0.3333, 0.6667, 0.3705], ["Ga", 0.3333, 0.1667, 0.3705], ["Ga", 0.5, 0.5, 0.3705], ["Ga", 0.6667, 0.8333, 0.3705], ["Ga", 0.5, 0.0, 0.3705], ["Ga", 0.6667, 0.3333, 0.3705], ["Ga", 0.8333, 0.6667, 0.3705], ["Ga", 0.8333, 0.1667, 0.3705], ["N", 0.1667, 0.6667, 0.3571], ["N", 0.3333, 1.0, 0.3571], ["N", 0.1667, 0.1667, 0.3571], ["N", 0.3333, 0.5, 0.3571], ["N", 0.5, 0.8333, 0.3571], ["N", 0.5, 0.3333, 0.3571], ["N", 0.6667, 0.6667, 0.3571], ["N", 0.8333, 1.0, 0.3571], ["N", 0.6667, 0.1667, 0.3571], ["N", 0.8333, 0.5, 0.3571], ["N", 0.0, 0.8333, 0.3571], ["N", 1.0, 0.3333, 0.3571], ["H", 0.3333, 1.0, 0.3357], ["H", 0.1667, 0.1667, 0.3357], ["H", 0.3333, 0.5, 0.3357], ["H", 0.5, 0.8333, 0.3357], ["H", 0.6667, 0.6667, 0.3357], ["H", 0.6667, 0.1667, 0.3357], ["H", 0.8333, 0.5, 0.3357], ["H", 0.0, 0.8333, 0.3357], ["H", 1.0, 0.3333, 0.3357], ["Ga", 0.9989, 0.4998, 0.002], ["Ga", 0.1637, 0.8322, 0.0001], ["Ga", 0.9963, 0.0006, 0.0008], ["Ga", 0.1654, 0.3319, 0.0004], ["Ga", 0.3304, 0.6661, 0.9985], ["Ga", 0.3262, 0.1634, 1.0], ["Ga", 0.4978, 0.5, 1.0], ["Ga", 0.6687, 0.831, 0.0032], ["Ga", 0.4947, 0.002, 0.0004], ["Ga", 0.6687, 0.3308, 0.9983], ["Ga", 0.8306, 0.6609, 0.0021], ["Ga", 0.8292, 0.1629, 0.9991], ["N", 0.1673, 0.6683, 0.014], ["N", 0.3277, 0.9985, 0.0139], ["N", 0.1642, 0.1652, 0.0148], ["N", 0.3316, 0.5012, 0.013], ["N", 0.4991, 0.834, 0.0118], ["N", 0.4983, 0.3302, 0.0111], ["N", 0.6649, 0.6626, 0.0154], ["N", 0.8318, 0.0008, 0.0145], ["N", 0.6643, 0.1646, 0.0134], ["N", 0.8296, 0.4954, 0.0146], ["N", 0.9964, 0.8317, 0.0127], ["N", 0.9964, 0.3298, 0.0127], ["Ga", 0.1674, 0.6673, 0.0545], ["Ga", 0.3325, 0.0, 0.0546], ["Ga", 0.1667, 0.1666, 0.0549], ["Ga", 0.3332, 0.5004, 0.0541], ["Ga", 0.4992, 0.8334, 0.054], ["Ga", 0.5002, 0.3328, 0.0535], ["Ga", 0.6664, 0.6657, 0.0554], ["Ga", 0.8338, 0.001, 0.055], ["Ga", 0.6669, 0.1668, 0.0542], ["Ga", 0.8324, 0.4988, 0.055], ["Ga", 1.0, 0.8335, 0.0543], ["Ga", 0.9994, 0.3322, 0.0541], ["N", 0.0, 0.5, 0.0679], ["N", 0.1667, 0.8333, 0.0679], ["N", 0.0, 0.0, 0.0679], ["N", 0.1667, 0.3333, 0.0679], ["N", 0.3333, 0.6667, 0.0679], ["N", 0.3333, 0.1667, 0.0679], ["N", 0.5, 0.5, 0.0679], ["N", 0.6667, 0.8333, 0.0679], ["N", 0.5, 0.0, 0.0679], ["N", 0.6667, 0.3333, 0.0679], ["N", 0.8333, 0.6667, 0.0679], ["N", 0.8333, 0.1667, 0.0679], ["Ga", 0.0, 0.5, 0.1089], ["Ga", 0.1667, 0.8333, 0.1089], ["Ga", 0.0, 0.0, 0.1089], ["Ga", 0.1667, 0.3333, 0.1089], ["Ga", 0.3333, 0.6667, 0.1089], ["Ga", 0.3333, 0.1667, 0.1089], ["Ga", 0.5, 0.5, 0.1089], ["Ga", 0.6667, 0.8333, 0.1089], ["Ga", 0.5, 0.0, 0.1089], ["Ga", 0.6667, 0.3333, 0.1089], ["Ga", 0.8333, 0.6667, 0.1089], ["Ga", 0.8333, 0.1667, 0.1089], ["N", 0.1667, 0.6667, 0.1224], ["N", 0.3333, 1.0, 0.1224], ["N", 0.1667, 0.1667, 0.1224], ["N", 0.3333, 0.5, 0.1224], ["N", 0.5, 0.8333, 0.1224], ["N", 0.5, 0.3333, 0.1224], ["N", 0.6667, 0.6667, 0.1224], ["N", 0.8333, 1.0, 0.1224], ["N", 0.6667, 0.1667, 0.1224], ["N", 0.8333, 0.5, 0.1224], ["N", 0.0, 0.8333, 0.1224], ["N", 1.0, 0.3333, 0.1224], ["Ga", 0.1667, 0.6667, 0.1634], ["Ga", 0.3333, 1.0, 0.1634], ["Ga", 0.1667, 0.1667, 0.1634], ["Ga", 0.3333, 0.5, 0.1634], ["Ga", 0.5, 0.8333, 0.1634], ["Ga", 0.5, 0.3333, 0.1634], ["Ga", 0.6667, 0.6667, 0.1634], ["Ga", 0.8333, 1.0, 0.1634], ["Ga", 0.6667, 0.1667, 0.1634], ["Ga", 0.8333, 0.5, 0.1634], ["Ga", 0.0, 0.8333, 0.1634], ["Ga", 1.0, 0.3333, 0.1634], ["N", 0.0, 0.5, 0.1768], ["N", 0.1667, 0.8333, 0.1768], ["N", 0.0, 0.0, 0.1768], ["N", 0.1667, 0.3333, 0.1768], ["N", 0.3333, 0.6667, 0.1768], ["N", 0.3333, 0.1667, 0.1768], ["N", 0.5, 0.5, 0.1768], ["N", 0.6667, 0.8333, 0.1768], ["N", 0.5, 0.0, 0.1768], ["N", 0.6667, 0.3333, 0.1768], ["N", 0.8333, 0.6667, 0.1768], ["N", 0.8333, 0.1667, 0.1768], ["Ga", 0.0, 0.5, 0.2179], ["Ga", 0.1667, 0.8333, 0.2179], ["Ga", 0.0, 0.0, 0.2179], ["Ga", 0.1667, 0.3333, 0.2179], ["Ga", 0.3333, 0.6667, 0.2179], ["Ga", 0.3333, 0.1667, 0.2179], ["Ga", 0.5, 0.5, 0.2179], ["Ga", 0.6667, 0.8333, 0.2179], ["Ga", 0.5, 0.0, 0.2179], ["Ga", 0.6667, 0.3333, 0.2179], ["Ga", 0.8333, 0.6667, 0.2179], ["Ga", 0.8333, 0.1667, 0.2179], ["N", 0.1667, 0.6667, 0.2313], ["N", 0.3333, 1.0, 0.2313], ["N", 0.1667, 0.1667, 0.2313], ["N", 0.3333, 0.5, 0.2313], ["N", 0.5, 0.8333, 0.2313], ["N", 0.5, 0.3333, 0.2313], ["N", 0.6667, 0.6667, 0.2313], ["N", 0.8333, 1.0, 0.2313], ["N", 0.6667, 0.1667, 0.2313], ["N", 0.8333, 0.5, 0.2313], ["N", 0.0, 0.8333, 0.2313], ["N", 1.0, 0.3333, 0.2313], ["H", 0.3333, 1.0, 0.2527], ["H", 0.1667, 0.1667, 0.2527], ["H", 0.3333, 0.5, 0.2527], ["H", 0.5, 0.8333, 0.2527], ["H", 0.6667, 0.6667, 0.2527], ["H", 0.6667, 0.1667, 0.2527], ["H", 0.8333, 0.5, 0.2527], ["H", 0.0, 0.8333, 0.2527], ["H", 1.0, 0.3333, 0.2527], ["Ga", 0.6558, 0.2385, 0.7027], ["O", 0.003, 0.4651, 0.6271], ["O", 0.8645, 0.9873, 0.9084], ["O", 0.5508, 0.8078, 0.7794], ["O", 0.3142, 0.681, 0.9602], ["O", 0.7933, 0.1256, 0.9607], ["O", 0.7515, 0.1794, 0.8402], ["O", 0.528, 0.5433, 0.9626], ["Ga", 0.3866, 0.2902, 0.7113], ["O", 0.006, 0.5994, 0.9171], ["Ga", 0.0454, 0.0356, 0.8021], ["Si", 0.4951, 0.1275, 0.8883], ["O", 0.059, 0.1277, 0.6814], ["Si", 0.6771, 0.6622, 0.9516], ["O", 0.7683, 0.3335, 0.6715], ["Ga", 0.1521, 0.6746, 0.9431], ["O", 0.9777, 0.4695, 0.8598], ["O", 0.3369, 0.891, 0.765], ["O", 0.6393, 0.6199, 0.7206], ["O", 0.3018, 0.4029, 0.8512], ["O", 0.5155, 0.6628, 0.6709], ["O", 0.7592, 0.7962, 0.7647], ["Si", 0.6745, 0.5023, 0.734], ["Ga", 0.9341, 0.2799, 0.8527], ["O", 0.2929, 0.799, 0.9155], ["Ga", 0.4509, 0.3595, 0.8522], ["O", 0.9977, 0.0348, 0.9627], ["Si", 0.5657, 0.9528, 0.6959], ["O", 0.3463, 0.2993, 0.6746], ["O", 0.7204, 0.8163, 0.9661], ["Ga", 0.6968, 0.6004, 0.8907], ["O", 0.1643, 0.9642, 0.672], ["Ga", 0.6588, 0.1676, 0.6469], ["O", 0.9994, 0.2088, 0.8773], ["O", 0.836, 0.5407, 0.7287], ["O", 0.0499, 0.9837, 0.6278], ["O", 0.9193, 0.0663, 0.7816], ["O", 0.2178, 0.4302, 0.7834], ["O", 0.3605, 0.3705, 0.741], ["O", 0.8163, 0.2612, 0.7246], ["Ga", 0.8291, 0.5111, 0.6564], ["O", 0.51, 0.0297, 0.815], ["O", 0.2721, 0.1323, 0.9608], ["O", 0.1111, 0.2852, 0.6267], ["O", 0.0055, 0.3341, 0.6724], ["O", 0.4778, 0.5095, 0.625], ["O", 0.8346, 0.1948, 0.627], ["O", 0.2001, 0.1619, 0.8179], ["O", 0.1734, 0.8409, 0.9606], ["O", 0.5303, 0.052, 0.7165], ["Ga", 0.3135, 0.9996, 0.9426], ["Ga", 0.6053, 0.9869, 0.8428], ["O", 0.9431, 0.3532, 0.7734], ["O", 0.6405, 0.791, 0.6248], ["O", 0.746, 0.4738, 0.9066], ["Ga", 0.6459, 0.1377, 0.9428], ["O", 0.353, 0.0615, 0.9068], ["O", 0.4955, 0.1655, 0.6719], ["Ga", 0.0354, 0.8096, 0.6465], ["O", 0.0893, 0.3732, 0.7269], ["Si", 0.0735, 0.4258, 0.7952], ["Ga", 0.9882, 0.8398, 0.8533], ["Ga", 0.6683, 0.2124, 0.8082], ["O", 0.4054, 0.8721, 0.679], ["O", 0.0825, 0.6172, 0.7388], ["Si", 0.6191, 0.4731, 0.8], ["Ga", 0.6762, 0.6657, 0.6811], ["Ga", 0.2615, 0.453, 0.743], ["O", 0.1373, 0.1615, 0.9164], ["O", 0.515, 0.0035, 0.6253], ["O", 0.901, 0.0756, 0.7286], ["O", 0.608, 0.8601, 0.7146], ["Ga", 0.4984, 0.326, 0.6507], ["Ga", 0.5124, 0.9488, 0.7808], ["Si", 0.0107, 0.0856, 0.893], ["Ga", 0.7796, 0.9693, 0.9407], ["O", 0.3385, 0.2048, 0.6265], ["O", 0.8596, 0.6708, 0.8689], ["Ga", 0.0066, 0.7028, 0.7138], ["O", 0.1779, 0.3119, 0.9629], ["O", 0.5823, 0.3498, 0.7181], ["Ga", 0.9248, 0.9414, 0.7508], ["Ga", 0.909, 0.5469, 0.8845], ["O", 0.4768, 0.9817, 0.871], ["Ga", 0.3851, 0.5684, 0.8719], ["O", 0.9871, 0.6594, 0.6759], ["O", 0.8908, 0.6518, 0.6263], ["O", 0.3673, 0.6815, 0.6275], ["O", 0.6591, 0.8638, 0.8356], ["O", 0.4561, 0.3791, 0.8123], ["Si", 0.1442, 0.1645, 0.9499], ["Ga", 0.3674, 0.8439, 0.641], ["Si", 0.9906, 0.3208, 0.6395], ["O", 0.5948, 0.9271, 0.933], ["Ga", 0.1283, 0.6202, 0.8406], ["O", 0.6349, 0.1832, 0.9067], ["O", 0.6282, 0.4796, 0.7662], ["O", 0.5427, 0.5329, 0.8695], ["Ga", 0.991, 0.9456, 0.689], ["O", 0.2154, 0.8461, 0.7176], ["O", 0.0499, 0.3269, 0.8219], ["O", 0.6366, 0.3109, 0.6258], ["O", 0.924, 0.8732, 0.8201], ["O", 0.4019, 0.6133, 0.9076], ["O", 0.4965, 0.2361, 0.8655], ["Ga", 0.8459, 0.1563, 0.7581], ["Ga", 0.9844, 0.2223, 0.7016], ["Ga", 0.8411, 0.496, 0.9423], ["O", 0.6764, 0.6237, 0.8132], ["O", 0.8486, 0.8066, 0.6699], ["O", 0.1074, 0.5804, 0.8039], ["O", 0.0954, 0.9719, 0.769], ["O", 0.7103, 0.3271, 0.9603], ["O", 0.9745, 0.8538, 0.7221], ["Ga", 0.2977, 0.8259, 0.8775], ["O", 0.6573, 0.5016, 0.6655], ["Ga", 0.5867, 0.7473, 0.7444], ["O", 0.4776, 0.0513, 0.9633], ["Ga", 0.3395, 0.0077, 0.6914], ["Si", 0.5033, 0.6585, 0.6376], ["Ga", 0.2596, 0.3421, 0.8135], ["Ga", 0.954, 0.4331, 0.7364], ["Ga", 0.2338, 0.9718, 0.7484], ["O", 0.3009, 0.6748, 0.8578], ["O", 0.1987, 0.8201, 0.6274], ["O", 0.0019, 0.5331, 0.9648], ["Ga", 0.1838, 0.1535, 0.6506], ["Ga", 0.2742, 0.7403, 0.7391], ["O", 0.1352, 0.7818, 0.8559], ["O", 0.6932, 0.7016, 0.9194], ["O", 0.6934, 0.3848, 0.8105], ["O", 0.3695, 0.6454, 0.7385], ["Ga", 0.4364, 0.7605, 0.9285], ["O", 0.3112, 0.1058, 0.7214], ["O", 0.6802, 0.1237, 0.7749], ["O", 0.6838, 0.0559, 0.6744], ["O", 0.8005, 0.6276, 0.9625], ["Ga", 0.7191, 0.8031, 0.8047], ["O", 0.0551, 0.9942, 0.8739]]}, "structure_after_r2scan": {"lattice_angstrom": [[9.567, 5.524, 0.0], [-9.567, 5.524, 0.0], [0.0, 0.0, 47.683]], "sites_fractional": [["Ga", 0.9998, 0.4974, 0.5888], ["Ga", 0.1723, 0.834, 0.5886], ["Ga", 0.0063, 0.9981, 0.5907], ["Ga", 0.1627, 0.328, 0.5885], ["Ga", 0.3348, 0.6658, 0.5871], ["Ga", 0.3342, 0.1705, 0.5889], ["Ga", 0.4998, 0.5003, 0.5873], ["Ga", 0.6682, 0.831, 0.5879], ["Ga", 0.5043, 0.003, 0.5868], ["Ga", 0.6635, 0.3321, 0.5876], ["Ga", 0.839, 0.6636, 0.5894], ["Ga", 0.8337, 0.1675, 0.5879], ["N", 0.1676, 0.665, 0.5754], ["N", 0.3356, 0.0034, 0.5754], ["N", 0.1663, 0.1652, 0.5749], ["N", 0.3293, 0.497, 0.575], ["N", 0.5011, 0.8333, 0.5741], ["N", 0.4993, 0.3349, 0.5743], ["N", 0.6723, 0.6646, 0.5749], ["N", 0.8374, 1.0, 0.5768], ["N", 0.6689, 0.1679, 0.5742], ["N", 0.8335, 0.496, 0.575], ["N", 0.0038, 0.8316, 0.5755], ["N", 1.0, 0.3319, 0.5741], ["Ga", 0.1663, 0.666, 0.5342], ["Ga", 0.3332, 0.0006, 0.5343], ["Ga", 0.1663, 0.1662, 0.5343], ["Ga", 0.3321, 0.4989, 0.534], ["Ga", 0.5002, 0.8333, 0.5336], ["Ga", 0.4997, 0.3332, 0.5338], ["Ga", 0.6681, 0.6661, 0.5342], ["Ga", 0.8347, 0.0001, 0.5349], ["Ga", 0.6674, 0.1671, 0.5337], ["Ga", 0.8334, 0.4996, 0.5343], ["Ga", 0.0002, 0.8331, 0.5346], ["Ga", 0.0003, 0.3334, 0.5339], ["N", 0.0, 0.5, 0.5205], ["N", 0.1667, 0.8333, 0.5205], ["N", 0.0, 0.0, 0.5205], ["N", 0.1667, 0.3333, 0.5205], ["N", 0.3333, 0.6667, 0.5205], ["N", 0.3333, 0.1667, 0.5205], ["N", 0.5, 0.5, 0.5205], ["N", 0.6667, 0.8333, 0.5205], ["N", 0.5, 0.0, 0.5205], ["N", 0.6667, 0.3333, 0.5205], ["N", 0.8333, 0.6667, 0.5205], ["N", 0.8333, 0.1667, 0.5205], ["Ga", 0.0, 0.5, 0.4795], ["Ga", 0.1667, 0.8333, 0.4795], ["Ga", 0.0, 0.0, 0.4795], ["Ga", 0.1667, 0.3333, 0.4795], ["Ga", 0.3333, 0.6667, 0.4795], ["Ga", 0.3333, 0.1667, 0.4795], ["Ga", 0.5, 0.5, 0.4795], ["Ga", 0.6667, 0.8333, 0.4795], ["Ga", 0.5, 0.0, 0.4795], ["Ga", 0.6667, 0.3333, 0.4795], ["Ga", 0.8333, 0.6667, 0.4795], ["Ga", 0.8333, 0.1667, 0.4795], ["N", 0.1667, 0.6667, 0.4661], ["N", 0.3333, 1.0, 0.4661], ["N", 0.1667, 0.1667, 0.4661], ["N", 0.3333, 0.5, 0.4661], ["N", 0.5, 0.8333, 0.4661], ["N", 0.5, 0.3333, 0.4661], ["N", 0.6667, 0.6667, 0.4661], ["N", 0.8333, 1.0, 0.4661], ["N", 0.6667, 0.1667, 0.4661], ["N", 0.8333, 0.5, 0.4661], ["N", 0.0, 0.8333, 0.4661], ["N", 1.0, 0.3333, 0.4661], ["Ga", 0.1667, 0.6667, 0.425], ["Ga", 0.3333, 1.0, 0.425], ["Ga", 0.1667, 0.1667, 0.425], ["Ga", 0.3333, 0.5, 0.425], ["Ga", 0.5, 0.8333, 0.425], ["Ga", 0.5, 0.3333, 0.425], ["Ga", 0.6667, 0.6667, 0.425], ["Ga", 0.8333, 1.0, 0.425], ["Ga", 0.6667, 0.1667, 0.425], ["Ga", 0.8333, 0.5, 0.425], ["Ga", 0.0, 0.8333, 0.425], ["Ga", 1.0, 0.3333, 0.425], ["N", 0.0, 0.5, 0.4116], ["N", 0.1667, 0.8333, 0.4116], ["N", 0.0, 0.0, 0.4116], ["N", 0.1667, 0.3333, 0.4116], ["N", 0.3333, 0.6667, 0.4116], ["N", 0.3333, 0.1667, 0.4116], ["N", 0.5, 0.5, 0.4116], ["N", 0.6667, 0.8333, 0.4116], ["N", 0.5, 0.0, 0.4116], ["N", 0.6667, 0.3333, 0.4116], ["N", 0.8333, 0.6667, 0.4116], ["N", 0.8333, 0.1667, 0.4116], ["Ga", 0.0, 0.5, 0.3705], ["Ga", 0.1667, 0.8333, 0.3705], ["Ga", 0.0, 0.0, 0.3705], ["Ga", 0.1667, 0.3333, 0.3705], ["Ga", 0.3333, 0.6667, 0.3705], ["Ga", 0.3333, 0.1667, 0.3705], ["Ga", 0.5, 0.5, 0.3705], ["Ga", 0.6667, 0.8333, 0.3705], ["Ga", 0.5, 0.0, 0.3705], ["Ga", 0.6667, 0.3333, 0.3705], ["Ga", 0.8333, 0.6667, 0.3705], ["Ga", 0.8333, 0.1667, 0.3705], ["N", 0.1667, 0.6667, 0.3571], ["N", 0.3333, 1.0, 0.3571], ["N", 0.1667, 0.1667, 0.3571], ["N", 0.3333, 0.5, 0.3571], ["N", 0.5, 0.8333, 0.3571], ["N", 0.5, 0.3333, 0.3571], ["N", 0.6667, 0.6667, 0.3571], ["N", 0.8333, 1.0, 0.3571], ["N", 0.6667, 0.1667, 0.3571], ["N", 0.8333, 0.5, 0.3571], ["N", 0.0, 0.8333, 0.3571], ["N", 1.0, 0.3333, 0.3571], ["H", 0.3333, 1.0, 0.3357], ["H", 0.1667, 0.1667, 0.3357], ["H", 0.3333, 0.5, 0.3357], ["H", 0.5, 0.8333, 0.3357], ["H", 0.6667, 0.6667, 0.3357], ["H", 0.6667, 0.1667, 0.3357], ["H", 0.8333, 0.5, 0.3357], ["H", 0.0, 0.8333, 0.3357], ["H", 1.0, 0.3333, 0.3357], ["Ga", 0.0005, 0.5023, 0.0017], ["Ga", 0.1655, 0.8344, 0.9998], ["Ga", 0.9981, 0.003, 0.0004], ["Ga", 0.1672, 0.3341, 0.0001], ["Ga", 0.3317, 0.6684, 0.9982], ["Ga", 0.328, 0.1658, 0.9997], ["Ga", 0.4994, 0.5028, 0.9995], ["Ga", 0.6701, 0.8333, 0.0029], ["Ga", 0.4961, 0.0045, 0.0001], ["Ga", 0.6706, 0.3331, 0.9979], ["Ga", 0.832, 0.6632, 0.0018], ["Ga", 0.8305, 0.165, 0.9989], ["N", 0.1688, 0.6704, 0.0139], ["N", 0.3292, 0.0009, 0.0138], ["N", 0.1659, 0.1672, 0.0147], ["N", 0.3333, 0.5036, 0.0128], ["N", 0.5006, 0.8364, 0.0117], ["N", 0.5002, 0.3329, 0.0109], ["N", 0.6666, 0.6649, 0.0152], ["N", 0.8334, 0.0029, 0.0143], ["N", 0.6658, 0.1669, 0.0133], ["N", 0.831, 0.4978, 0.0143], ["N", 0.998, 0.834, 0.0125], ["N", 0.9979, 0.332, 0.0125], ["Ga", 0.1675, 0.6675, 0.0544], ["Ga", 0.3325, 0.0002, 0.0545], ["Ga", 0.1668, 0.1668, 0.0548], ["Ga", 0.3333, 0.5006, 0.0539], ["Ga", 0.4992, 0.8335, 0.0539], ["Ga", 0.5003, 0.333, 0.0533], ["Ga", 0.6665, 0.6658, 0.0553], ["Ga", 0.834, 0.0013, 0.0548], ["Ga", 0.667, 0.167, 0.054], ["Ga", 0.8324, 0.499, 0.0548], ["Ga", 0.0, 0.8336, 0.0542], ["Ga", 0.9995, 0.3323, 0.054], ["N", 0.0, 0.5, 0.0679], ["N", 0.1667, 0.8333, 0.0679], ["N", 0.0, 0.0, 0.0679], ["N", 0.1667, 0.3333, 0.0679], ["N", 0.3333, 0.6667, 0.0679], ["N", 0.3333, 0.1667, 0.0679], ["N", 0.5, 0.5, 0.0679], ["N", 0.6667, 0.8333, 0.0679], ["N", 0.5, 0.0, 0.0679], ["N", 0.6667, 0.3333, 0.0679], ["N", 0.8333, 0.6667, 0.0679], ["N", 0.8333, 0.1667, 0.0679], ["Ga", 0.0, 0.5, 0.1089], ["Ga", 0.1667, 0.8333, 0.1089], ["Ga", 0.0, 0.0, 0.1089], ["Ga", 0.1667, 0.3333, 0.1089], ["Ga", 0.3333, 0.6667, 0.1089], ["Ga", 0.3333, 0.1667, 0.1089], ["Ga", 0.5, 0.5, 0.1089], ["Ga", 0.6667, 0.8333, 0.1089], ["Ga", 0.5, 0.0, 0.1089], ["Ga", 0.6667, 0.3333, 0.1089], ["Ga", 0.8333, 0.6667, 0.1089], ["Ga", 0.8333, 0.1667, 0.1089], ["N", 0.1667, 0.6667, 0.1224], ["N", 0.3333, 1.0, 0.1224], ["N", 0.1667, 0.1667, 0.1224], ["N", 0.3333, 0.5, 0.1224], ["N", 0.5, 0.8333, 0.1224], ["N", 0.5, 0.3333, 0.1224], ["N", 0.6667, 0.6667, 0.1224], ["N", 0.8333, 1.0, 0.1224], ["N", 0.6667, 0.1667, 0.1224], ["N", 0.8333, 0.5, 0.1224], ["N", 0.0, 0.8333, 0.1224], ["N", 1.0, 0.3333, 0.1224], ["Ga", 0.1667, 0.6667, 0.1634], ["Ga", 0.3333, 1.0, 0.1634], ["Ga", 0.1667, 0.1667, 0.1634], ["Ga", 0.3333, 0.5, 0.1634], ["Ga", 0.5, 0.8333, 0.1634], ["Ga", 0.5, 0.3333, 0.1634], ["Ga", 0.6667, 0.6667, 0.1634], ["Ga", 0.8333, 1.0, 0.1634], ["Ga", 0.6667, 0.1667, 0.1634], ["Ga", 0.8333, 0.5, 0.1634], ["Ga", 0.0, 0.8333, 0.1634], ["Ga", 1.0, 0.3333, 0.1634], ["N", 0.0, 0.5, 0.1768], ["N", 0.1667, 0.8333, 0.1768], ["N", 0.0, 0.0, 0.1768], ["N", 0.1667, 0.3333, 0.1768], ["N", 0.3333, 0.6667, 0.1768], ["N", 0.3333, 0.1667, 0.1768], ["N", 0.5, 0.5, 0.1768], ["N", 0.6667, 0.8333, 0.1768], ["N", 0.5, 0.0, 0.1768], ["N", 0.6667, 0.3333, 0.1768], ["N", 0.8333, 0.6667, 0.1768], ["N", 0.8333, 0.1667, 0.1768], ["Ga", 0.0, 0.5, 0.2179], ["Ga", 0.1667, 0.8333, 0.2179], ["Ga", 0.0, 0.0, 0.2179], ["Ga", 0.1667, 0.3333, 0.2179], ["Ga", 0.3333, 0.6667, 0.2179], ["Ga", 0.3333, 0.1667, 0.2179], ["Ga", 0.5, 0.5, 0.2179], ["Ga", 0.6667, 0.8333, 0.2179], ["Ga", 0.5, 0.0, 0.2179], ["Ga", 0.6667, 0.3333, 0.2179], ["Ga", 0.8333, 0.6667, 0.2179], ["Ga", 0.8333, 0.1667, 0.2179], ["N", 0.1667, 0.6667, 0.2313], ["N", 0.3333, 1.0, 0.2313], ["N", 0.1667, 0.1667, 0.2313], ["N", 0.3333, 0.5, 0.2313], ["N", 0.5, 0.8333, 0.2313], ["N", 0.5, 0.3333, 0.2313], ["N", 0.6667, 0.6667, 0.2313], ["N", 0.8333, 1.0, 0.2313], ["N", 0.6667, 0.1667, 0.2313], ["N", 0.8333, 0.5, 0.2313], ["N", 0.0, 0.8333, 0.2313], ["N", 1.0, 0.3333, 0.2313], ["H", 0.3333, 1.0, 0.2527], ["H", 0.1667, 0.1667, 0.2527], ["H", 0.3333, 0.5, 0.2527], ["H", 0.5, 0.8333, 0.2527], ["H", 0.6667, 0.6667, 0.2527], ["H", 0.6667, 0.1667, 0.2527], ["H", 0.8333, 0.5, 0.2527], ["H", 0.0, 0.8333, 0.2527], ["H", 1.0, 0.3333, 0.2527], ["Ga", 0.6571, 0.2466, 0.7029], ["O", 0.0024, 0.469, 0.6269], ["O", 0.8677, 0.9927, 0.908], ["O", 0.5522, 0.8162, 0.7795], ["O", 0.3159, 0.6838, 0.9599], ["O", 0.7954, 0.1292, 0.9603], ["O", 0.7553, 0.1867, 0.8401], ["O", 0.5304, 0.5477, 0.9622], ["Ga", 0.3875, 0.2984, 0.7112], ["O", 0.009, 0.606, 0.9167], ["Ga", 0.0461, 0.0433, 0.8019], ["Si", 0.4971, 0.134, 0.8882], ["O", 0.0597, 0.1344, 0.6815], ["Si", 0.6794, 0.6667, 0.9511], ["O", 0.7688, 0.3404, 0.6716], ["Ga", 0.1544, 0.6788, 0.9427], ["O", 0.9812, 0.4763, 0.8598], ["O", 0.339, 0.9006, 0.765], ["O", 0.6405, 0.6275, 0.7208], ["O", 0.3029, 0.409, 0.8508], ["O", 0.5159, 0.6688, 0.6711], ["O", 0.7607, 0.8035, 0.7646], ["Si", 0.6757, 0.5097, 0.734], ["Ga", 0.9378, 0.2872, 0.8526], ["O", 0.2955, 0.8037, 0.9152], ["Ga", 0.4519, 0.3652, 0.8518], ["O", 0.0006, 0.0382, 0.9623], ["Si", 0.5661, 0.9607, 0.6961], ["O", 0.3458, 0.3062, 0.6746], ["O", 0.7217, 0.8202, 0.9658], ["Ga", 0.699, 0.6059, 0.8902], ["O", 0.165, 0.971, 0.6721], ["Ga", 0.659, 0.1742, 0.647], ["O", 0.0031, 0.2156, 0.8772], ["O", 0.8369, 0.5476, 0.7286], ["O", 0.0515, 0.9893, 0.6277], ["O", 0.9193, 0.0739, 0.7816], ["O", 0.2199, 0.4384, 0.7831], ["O", 0.3618, 0.3801, 0.7407], ["O", 0.8179, 0.2697, 0.7245], ["Ga", 0.8301, 0.5184, 0.6567], ["O", 0.5115, 0.0369, 0.8152], ["O", 0.2747, 0.1361, 0.9606], ["O", 0.1101, 0.2892, 0.6267], ["O", 0.0048, 0.3394, 0.6724], ["O", 0.4785, 0.5146, 0.6253], ["O", 0.8338, 0.1996, 0.627], ["O", 0.2014, 0.1695, 0.8176], ["O", 0.177, 0.8447, 0.9605], ["O", 0.5314, 0.0604, 0.7166], ["Ga", 0.3164, 0.0036, 0.9424], ["Ga", 0.6081, 0.9945, 0.8426], ["O", 0.9455, 0.3612, 0.7735], ["O", 0.6411, 0.7954, 0.6249], ["O", 0.7487, 0.48, 0.9063], ["Ga", 0.6481, 0.1417, 0.9425], ["O", 0.3553, 0.0671, 0.9068], ["O", 0.4966, 0.173, 0.672], ["Ga", 0.0362, 0.8157, 0.6466], ["O", 0.0908, 0.3821, 0.7266], ["Si", 0.0761, 0.4335, 0.7952], ["Ga", 0.9909, 0.8461, 0.8527], ["Ga", 0.67, 0.2191, 0.8084], ["O", 0.4062, 0.8799, 0.6792], ["O", 0.0846, 0.6251, 0.739], ["Si", 0.6216, 0.4797, 0.8], ["Ga", 0.6767, 0.6722, 0.6813], ["Ga", 0.2627, 0.4624, 0.7428], ["O", 0.1402, 0.1662, 0.9162], ["O", 0.5154, 0.0088, 0.6255], ["O", 0.9026, 0.0838, 0.7288], ["O", 0.6091, 0.8683, 0.7148], ["Ga", 0.498, 0.332, 0.6508], ["Ga", 0.5138, 0.957, 0.7808], ["Si", 0.0141, 0.0917, 0.8926], ["Ga", 0.7823, 0.9733, 0.9403], ["O", 0.3386, 0.2105, 0.6265], ["O", 0.8621, 0.6778, 0.8685], ["Ga", 0.0078, 0.7102, 0.7141], ["O", 0.1797, 0.3151, 0.9627], ["O", 0.583, 0.3575, 0.7181], ["Ga", 0.9258, 0.9493, 0.7508], ["Ga", 0.9121, 0.5542, 0.8842], ["O", 0.4792, 0.9887, 0.8709], ["Ga", 0.3881, 0.5745, 0.8714], ["O", 0.9877, 0.6666, 0.6762], ["O", 0.8917, 0.6576, 0.6264], ["O", 0.3687, 0.6874, 0.6275], ["O", 0.6601, 0.8702, 0.8354], ["O", 0.4582, 0.3855, 0.8121], ["Si", 0.1469, 0.1682, 0.9495], ["Ga", 0.3681, 0.8494, 0.6413], ["Si", 0.9899, 0.3252, 0.6395], ["O", 0.5976, 0.931, 0.9324], ["Ga", 0.1319, 0.6271, 0.8406], ["O", 0.6371, 0.1889, 0.9065], ["O", 0.6301, 0.4864, 0.7663], ["O", 0.5449, 0.5383, 0.8692], ["Ga", 0.9921, 0.9525, 0.6892], ["O", 0.2164, 0.8539, 0.7176], ["O", 0.0533, 0.3344, 0.8218], ["O", 0.6358, 0.3164, 0.6258], ["O", 0.9253, 0.8797, 0.8198], ["O", 0.4056, 0.6188, 0.9072], ["O", 0.498, 0.2422, 0.8653], ["Ga", 0.8474, 0.1649, 0.7581], ["Ga", 0.9858, 0.2296, 0.7016], ["Ga", 0.8442, 0.5011, 0.9419], ["O", 0.6783, 0.6303, 0.8132], ["O", 0.8487, 0.8141, 0.6702], ["O", 0.1097, 0.5879, 0.8039], ["O", 0.0974, 0.9819, 0.7688], ["O", 0.7131, 0.3315, 0.9598], ["O", 0.9758, 0.861, 0.7223], ["Ga", 0.3006, 0.832, 0.8772], ["O", 0.6576, 0.508, 0.6655], ["Ga", 0.5885, 0.756, 0.7445], ["O", 0.4802, 0.0547, 0.9631], ["Ga", 0.3403, 0.0156, 0.6915], ["Si", 0.5037, 0.6636, 0.6378], ["Ga", 0.2621, 0.3498, 0.8131], ["Ga", 0.9554, 0.4414, 0.7365], ["Ga", 0.2351, 0.9803, 0.7483], ["O", 0.3049, 0.6818, 0.8575], ["O", 0.1997, 0.8259, 0.6276], ["O", 0.0043, 0.5374, 0.9645], ["Ga", 0.184, 0.1593, 0.6505], ["Ga", 0.2757, 0.7492, 0.7393], ["O", 0.1384, 0.7889, 0.8557], ["O", 0.6956, 0.7067, 0.919], ["O", 0.6955, 0.3913, 0.8107], ["O", 0.3711, 0.6544, 0.7385], ["Ga", 0.4385, 0.7646, 0.9282], ["O", 0.3115, 0.1142, 0.7212], ["O", 0.6818, 0.1316, 0.775], ["O", 0.6839, 0.0632, 0.6745], ["O", 0.8023, 0.6317, 0.9621], ["Ga", 0.72, 0.809, 0.8045], ["O", 0.0581, 0.0003, 0.8734]]}, "definitions": "The barrier for holes is the channel's valence edge less the insulator's, and that for electrons is the insulator's conduction edge less the channel's. By our own rule, the glass's valence edge passes over one filled level for every 20 anions, which in oxides usually puts it 0.2 to 0.7 eV under the highest, and with nitrogen can put it further. Its conduction edge passes over up to as many empty levels that are spread over fewer than ten atoms.", "run_times": ["r²SCAN and HSE06 on the channel's crystal (4 atoms): 11 s on 16 vCPUs (Intel Xeon).", "melt, quench and vibrations of the glass with PET-MAD, 6 runs (117 atoms): 2,373 to 4,207 s each on 4 vCPUs (AMD EPYC).", "r²SCAN relaxation of the glass in the DFT code, 6 runs (117 atoms): 227 to 546 s each on 16 vCPUs (AMD EPYC, Intel Xeon).", "levels of the glass in the DFT code, once with HSE06 and twice with dielectric-dependent PBE0, 6 runs (117 atoms): 322 to 567 s each on 16 vCPUs (AMD EPYC).", "melt and quench of the insulator on the channel with PET-MAD, 10 runs (307 atoms): 1,453 to 2,042 s each on 16 vCPUs (AMD EPYC).", "r²SCAN relaxation of the stack in the DFT code, 10 runs (397 atoms): 385 to 1,086 s each on 16 vCPUs (AMD EPYC, Intel Xeon)."]}